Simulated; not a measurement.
{"molecule": "ZnHPh", "what": "The cross section and rate for the ionisation of hydrido(phenyl)zinc by electrons, with its polarisability, in the gas", "formula": "C6H6Zn", "ligands": {"Ph": "phenyl"}, "about": "Each species is calculated as one molecule in vacuum, in its lowest form found. Molecules are chosen to fill series, and some have never been made.", "series": ["The ions of MHPh, in the gas", "The ions of ZnPhX, in the gas", "The ions of ZnHX, in the gas", "The ions of ZnH₂₋ₙPhₙ, in the gas"], "method": {"structure": "The lowest form found of the neutral, a singlet, from starts that the learned potential OrbMol-v2 proposed. It was relaxed in ωB97X-D3(BJ), in PySCF.", "cross_section": "The binary-encounter-Bethe (BEB) model of Kim and Rudd (Phys. Rev. A 50, 3954), a formula with no fitted constant, on the binding and kinetic energies of Hartree–Fock orbitals from PySCF 2.15.1. Those are in def2-TZVP. The level with the largest share (100%) of the orbital that ωB97X-D3(BJ)'s ion lacks is moved to ωB97M-V's vertical ionisation energy, as is any that lies above that, and the others keep Hartree–Fock's energies, which are often too deep. The rates depend strongly on those levels, so they're rougher than the peak. It's the total over all the ions that a collision gives, but leaves out excitation followed by autoionisation. Orbitals of like energies are listed together. Atoms beyond Ne have that basis uncontracted, and SBKJC core potentials, after Huo and Kim (Chem. Phys. Lett. 319, 576). Ionisation from those cores is left out.", "on_G₀W₀'s_levels": "The same sum, on ωB97X-D3(BJ)'s orbitals in that basis, with their binding energies from PySCF's G₀W₀ (density-fitted, by analytic continuation), and with no level moved. Each estimates a band of the photoelectron spectrum, without spin–orbit coupling, though beyond about 20 eV a real band often breaks up into satellites. Levels that DFT puts deeper than 40 eV only keep DFT's energies, and are marked so. A level's make-up is Löwdin's, in the free atoms' orbitals.", "dipole_and_polarisability": "ωB97M-V without its VV10 term, in PySCF, with all electrons in x2c-TZVPPall and diffuse functions. The polarisability is the electronic part alone, from the dipole in small static fields."}, "checks_against_measurements": ["On 13 measured peak cross sections of main-group molecules (etchants, CO2 and halides of Si, Ga, Ge and Sn), BEB on Hartree–Fock's levels is off by a mean of 1.54 Å² (20.6%), and it misses the limits that were set beforehand (20% in values, 50% in their differences, and 85% of those with the right sign). Its mean signed error is -9.8%, and its largest is 3.71 Å². Its differences between related molecules are 38% off, and 10 of the 11 that are clearly not zero have the right sign. On those 13, BEB on G₀W₀'s levels is off by 22.7%, and misses the limits too. On 7 more (alcohols, oxides of nitrogen and C2H2), which are too few to judge, the two are off by 12.5% and 20.6%, or 16.1% and 19.5% with a rough value for SiMe4.", "The rates, and the cross sections away from the peak, aren't checked.", "On 240 measured photoelectron bands up to 20 eV, of 50 small closed-shell molecules with no metal (matched in order), G₀W₀ is off by a mean of 0.24 eV (1.6%) and at most 1.0 eV, which passes the limit of 3% that was set beforehand. On 58 measured first bands of closed shells, many with heavy atoms, G₀W₀ is off by a mean of 0.15 eV (1.3%) and at most 0.5 eV, which passes the limit of 3% that was set beforehand. Radicals' aren't checked.", "On 16 measured polarisabilities (of hydrides, halides, three metallocenes and OsO4), ωB97M-V is off by a mean of 0.31 Å³ (3.6%), which passes the limit of 6% that was set beforehand, as do its trends. It had no case like this one, so this counts as unchecked."], "vertical_ionisation_energy_eV": {"ωB97M-V": 9.01, "PBE0-D3(BJ)": 8.98, "r²SCAN-D4": 8.95, "B2GP-PLYP-D3(BJ)": 9.08, "CCSD(T)": 9.16}, "Hartree–Fock_orbitals_[binding_eV,kinetic_eV,electrons]": [[9.0, 28.0, 4, "moved to the ionisation energy"], [10.6, 32.1, 2], [12.3, 29.7, 2], [13.2, 37.8, 2], [13.4, 24.1, 2], [14.8, 36.8, 2], [15.7, 32.2, 2], [16.6, 41.5, 2], [16.8, 36.0, 2], [18.7, 30.1, 2], [21.2, 187.9, 2], [21.4, 263.8, 2], [21.7, 302.1, 6], [22.2, 74.7, 2], [22.2, 124.2, 2], [27.3, 42.8, 4], [31.0, 39.2, 2], [106.2, 151.2, 6], [158.5, 79.2, 2], [305.6, 435.9, 12]], "BEB_cross_section_Å²": {"10 eV": 0.367, "12 eV": 1.28, "15 eV": 3.05, "20 eV": 6.27, "30 eV": 10.9, "50 eV": 14.8, "70 eV": 15.7, "100 eV": 15.3, "200 eV": 12.4, "500 eV": 7.54, "1000 eV": 4.69}, "its_peak": {"eV": 74, "Å²": 15.7}, "BEB_rate_coefficient_for_Maxwellian_electrons_m³_per_s": {"kT = 2 eV": {"value": 6.3e-16, "with_the_methods'_highest_and_lowest_ionisation_energies": [5.8e-16, 6.5e-16]}, "kT = 3 eV": {"value": 4.3e-15, "with_the_methods'_highest_and_lowest_ionisation_energies": [4.1e-15, 4.4e-15]}, "kT = 5 eV": {"value": 2.4e-14, "with_the_methods'_highest_and_lowest_ionisation_energies": [2.4e-14, 2.5e-14]}, "kT = 10 eV": {"value": 1.1e-13, "with_the_methods'_highest_and_lowest_ionisation_energies": [1.1e-13, 1.2e-13]}}, "on_G₀W₀'s_levels": {"G₀W₀_levels_[binding_eV,kinetic_eV,electrons,make-up]": [[9.1, 30.8, 4, "98% C 2p"], [9.9, 34.2, 2, "58% C 2p, 32% H 1s"], [11.9, 37.8, 2, "43% H 1s, 35% Zn 4s"], [12.0, 39.0, 2, "69% C 2p, 29% H 1s"], [12.4, 27.4, 2, "94% C 2p"], [13.5, 45.3, 2, "66% C 2p, 20% H 1s"], [14.3, 33.2, 2, "72% C 2p, 25% H 1s"], [14.7, 52.8, 2, "91% C 2p"], [15.3, 43.2, 2, "44% C 2p, 36% H 1s"], [16.9, 194.3, 2, "60% Zn 3d, 22% C 2p"], [17.0, 297.7, 6, "97% Zn 3d"], [17.1, 258.0, 2, "83% Zn 3d"], [17.3, 125.8, 2, "39% C 2p, 38% Zn 3d"], [19.2, 47.6, 2, "52% C 2p, 30% C 2s"], [19.5, 41.0, 2, "50% C 2p, 30% C 2s"], [23.3, 43.3, 4, "60% C 2s, 28% C 2p"], [26.1, 39.7, 2, "72% C 2s"], [90.6, 150.6, 6, "100% Zn 3p", "DFT's"], [137.9, 78.8, 2, "99% Zn 3s", "DFT's"], [279.6, 435.4, 12, "99% C 1s", "DFT's"]], "BEB_cross_section_Å²": {"10 eV": 0.322, "12 eV": 1.3, "15 eV": 3.38, "20 eV": 7.04, "30 eV": 12.3, "50 eV": 16.5, "70 eV": 17.4, "100 eV": 17.0, "200 eV": 13.8, "500 eV": 8.47, "1000 eV": 5.28}, "its_peak": {"eV": 74, "Å²": 17.4}, "BEB_rate_coefficient_for_Maxwellian_electrons_m³_per_s": {"kT = 2 eV": 6.6e-16, "kT = 3 eV": 4.7e-15, "kT = 5 eV": 2.7e-14, "kT = 10 eV": 1.3e-13}, "agreement": "Its first level, at 9.07 eV, is 1% above ωB97M-V's vertical ionisation energy. Its peak is 11% above that on Hartree–Fock's levels, and its rate at kT = 3 eV is 9% above theirs."}, "in_ωB97M-V": {"dipole_moment_D": 0.39, "mean_polarisability_Å³": 14.3}, "atoms_in_ωB97X-D3(BJ)_Å": "Zn 0.000 0.000 0.000; H -0.725 -1.329 -0.265; C 1.779 2.244 -0.621; C 2.439 3.453 -0.385; C 2.251 4.126 0.823; C 1.402 3.584 1.790; C 0.746 2.376 1.545; C 0.915 1.675 0.335; H 1.948 1.740 -1.580; H 3.104 3.871 -1.147; H 2.765 5.073 1.011; H 1.250 4.106 2.740; H 0.086 1.977 2.325", "run_times": ["ωB97X-D3(BJ) relaxations of a neutral species, with its vibrations, and its single points in four functionals and with spin–orbit coupling, and its ions at that structure, its Hartree–Fock orbitals and its dipole in small fields, in PySCF (13 atoms): 479 s on 8 vCPUs (AMD EPYC).", "ωB97X-D3(BJ) single points of a neutral and its cation, with the neutral's Hartree–Fock orbitals and G0W0 levels, in PySCF (13 atoms): 117 s on 4 vCPUs (Intel Xeon)."]}